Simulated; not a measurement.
{"formula": "BiAl(BO3)2", "space_group": "C2", "property": "lattice thermal conductivity", "of": {"temperature_K": 300}, "method": {"name": "the phonons' Boltzmann equation with three-phonon, four-phonon and isotope scattering, and wave-like tunnelling between branches, on forces from r²SCAN", "program": "The DFT code, and phono3py 4.13, with our own scripts for the force constants, the four-phonon rates and the isotopes' scattering", "known_error": "In our test of r²SCAN near 300 K on 44 crystals that are bonded in three dimensions, it lay typically 13% above single crystals' measured values and 50% above polycrystals', and one in ten was off by a factor of 2. Our first tests had four-phonon rates from the quartic constants alone. With this record's method, on r²SCAN's or r²SCAN+rVV10's forces from the DFT code, 68 crystals' conductivities near 300 K lay a median of 12% above their measured values, and missed them by a factor of 1.3 on average. Most of those have no molecular ion."}, "notes": ["The crystal is taken as perfectly ordered, and any mixing of its elements on one kind of site, as in a solid solution, would usually lower the conductivity, and greatly if their masses differ widely.", "The conductivity is a mean over directions, for the perfect lattice as it is at 0 K, whether or not that survives to this temperature.", "The force constants were fitted to the forces in 142 randomly displaced supercells, with Born charges found by perturbation theory with r²SCAN.", "The strongest bonds set the cubic forces' share, which says little of a loosely held atom.", "The carriers' medians are weighted by the heat that each mode carries, and that of the free path needn't be the product of the other two. These medians follow whichever modes still carry the heat, so more scattering can raise them.", "The carriers' speed along a direction is only its part that way, and the figures that name no direction are of the mean.", "Branches are counted from the lowest at each wavevector.", "The phonons' mesh has 882 wavevectors, and a listed mode's share of the heat is that of all its equivalent wavevectors together. The modes nearest Γ also stand for the longer waves that the mesh misses, so their shares, and those of the lowest frequencies, depend on the mesh.", "Tunnelling between branches is in the conductivity, and is left out of the shares of the heat and of the medians.", "An element's sites are numbered in the order in which the structure lists them.", "Wavevectors q are in the reciprocal axes of the conventional cell.", "The vibrations are calculated without spin–orbit coupling, which can shift them with such heavy atoms.", "The remaining notes are on the crystal's structure and ground state.", "With spin–orbit coupling a gap in r²SCAN is usually too narrow, so it needn't be nearer the real one than the gap without."], "values": {"conductivity_W_per_m_K": 3.5, "conductivity_by_axis_W_per_m_K": {"a": 5.7, "b": 1.9, "c": 4.0}, "principal_conductivities_W_per_m_K": [1.9, 2.0, 6.5], "isotopically_pure_conductivity_W_per_m_K": 3.5, "conductivity_in_100_nm_grains_W_per_m_K": 2.5, "conductivity_by_axis_within_one_100_nm_grain_W_per_m_K": {"a": 4.0, "b": 1.5, "c": 2.8}, "frequency_below_which_heat_is_carried_in_100_nm_grains_cm-1": {"50%": 49, "90%": 293}, "percent_of_heat_by_the_lowest_three_branches_in_100_nm_grains": 77, "lattice_thermal_diffusivity_mm2_per_s": 1.8, "isochoric_heat_capacity_MJ_per_m3_K": 1.9, "heat_carriers": {"median_free_path_nm": null, "median_speed_km_per_s": 2.6, "median_lifetime_ps": null, "percent_of_heat_capacity_that_carries_half_the_heat": null}, "heat_carriers_along_the_best_direction": {"median_speed_km_per_s": 2.5, "median_lifetime_ps": null, "percent_of_heat_capacity_that_carries_half_the_heat": null}, "heat_carriers_along_the_worst_direction": {"median_speed_km_per_s": 1.3, "median_lifetime_ps": null, "percent_of_heat_capacity_that_carries_half_the_heat": null}, "frequency_below_which_heat_is_carried_cm-1": {"50%": 41, "90%": 237}, "percent_of_heat_by_frequency_cm-1": {"0 to 50": 62, "50 to 100": 21, "100 to 150": 2, "150 to 200": 3, "200 to 250": 2, "250 to 300": 3, "300 to 350": 1, "350 to 400": 0, "400 to 450": 0, "450 to 500": 1, "over 500": 5}, "percent_of_heat_by_branch": {"1": 28, "2": 28, "3": 28, "4": 0, "5": 1, "6": 1, "7 to 30": 14}, "modes_that_carry_the_most_heat": [{"branch": 3, "at": "q = (1/7, 0, 0)", "equivalent_wavevectors": 2, "frequency_cm-1": 32, "speed_km_per_s": 6.4, "lifetime_ps": null, "percent_of_heat": null}, {"branch": 3, "at": "q = (0, 1/9, 1/7)", "equivalent_wavevectors": 4, "frequency_cm-1": 41, "speed_km_per_s": 6.4, "lifetime_ps": null, "percent_of_heat": null}, {"branch": 3, "at": "q = (0, 0, 1/7)", "equivalent_wavevectors": 2, "frequency_cm-1": 39, "speed_km_per_s": 6.7, "lifetime_ps": null, "percent_of_heat": null}, {"branch": 2, "at": "q = (1/7, 1/9, 0)", "equivalent_wavevectors": 4, "frequency_cm-1": 24, "speed_km_per_s": 3.9, "lifetime_ps": null, "percent_of_heat": null}, {"branch": 2, "at": "q = (1/7, 0, 0)", "equivalent_wavevectors": 2, "frequency_cm-1": 20, "speed_km_per_s": 3.3, "lifetime_ps": null, "percent_of_heat": null}, {"branch": 1, "at": "q = (0, 1/9, 1/7)", "equivalent_wavevectors": 4, "frequency_cm-1": 19, "speed_km_per_s": 2.7, "lifetime_ps": null, "percent_of_heat": null}, {"branch": 3, "at": "q = (1/7, 1/9, 0)", "equivalent_wavevectors": 4, "frequency_cm-1": 45, "speed_km_per_s": 4.8, "lifetime_ps": null, "percent_of_heat": null}, {"branch": 2, "at": "q = (1/7, 1/9, −1/7)", "equivalent_wavevectors": 4, "frequency_cm-1": 33, "speed_km_per_s": 3.1, "lifetime_ps": null, "percent_of_heat": null}], "heat_capacity_weighted_anharmonic_linewidth_percent_of_frequency": 2.5, "cubic_forces_at_classical_thermal_displacements_percent_of_harmonic": 14, "four_phonon_percent_of_heat_carrying_phonons_scattering": 5, "tunnelling_percent_of_conductivity": 5}, "structure": {"cell": {"a": 7.521, "b": 5.416, "c": 6.883, "beta": 105.89}, "sites": [["Bi", "2a", 0, 0, 0], ["Al", "2b", 0, 0.7325, 0.5], ["B", "4c", 0.2474, 0.5785, 0.2807], ["O", "4c", 0.1011, 0.9245, 0.7102], ["O", "4c", 0.1571, 0.5525, 0.4228], ["O", "4c", 0.2059, 0.7332, 0.1169]], "relaxed_in": "r²SCAN", "starting_structure": "a calculated one, made by putting other elements into a structure from the Materials Project or the Crystallography Open Database and relaxing it with the learned potential PET-OMat"}, "ground_state": {"method": "r²SCAN", "program": "dft", "energy_above_hull_meV_per_atom": 26, "magnetic_order": "none"}, "notes_on_the_results": {"notes": ["The isotopes' scattering is by Tamura's formula, with each atom's density of modes from our own sum over 33,333 wavevectors, in place of phono3py's widths.", "The four-phonon rates are our own sum of the golden rule. Beside the quartic constants, their amplitude has the cubic ones in second order, which cancel much of the quartic term where stiff bonds swing.", "Resonances, which the three-phonon rates already count, are subtracted from the four-phonon ones, and a rate that then falls below zero is set to zero.", "The direction of the lowest principal value lies along b.", "In a piezoelectric crystal single modes' lifetimes are sensitive to the dynamical quadrupoles, which are left out. So the listed modes have no lifetimes or shares of the heat, and only the speed is given for the carriers.", "The conductivity would be 6% higher without four-phonon scattering, and 1% lower in the relaxation-time approximation.", "Our own correction for the longest sound waves, which phono3py's mesh samples poorly, gives 13% of the conductivity.", "The grains' walls are taken to scatter every phonon. The conductivity in grains includes 0.18 W/(m K) of tunnelling, which was calculated again with the walls' scattering added to the modes' widths. The values by axis within one grain include tunnelling.", "Tunnelling isn't calculated again for the mean values without four-phonon scattering and with one isotope of each element, but is held at 0.18 W/(m K).", "By the fitted force constants, the lowest optical mode at Γ is 113 cm⁻¹, with 77% of its kinetic energy on O (64% on O3 and 12% on O1), 12% on Bi and 11% on B; and the lowest mode of the waves that double the cell, at q = (1/2, 1/2, 0), is 24 cm⁻¹, with 63% of its kinetic energy on Bi and 25% on O (12% on O2). Under 40 cm⁻¹ the fit can be off by tens of cm⁻¹, and can hide a weak instability. A mode can be low because its atoms are heavy, so these shares needn't show which atom is held most loosely.", "A separate calculation of its harmonic spectrum, by frozen waves, found no imaginary mode at its own wavevectors.", "The remaining notes are on the crystal's structure and ground state.", "Without spin–orbit coupling, a wide gap in r²SCAN of an oxide of Bi is typically within about 10% of the measured edge of absorption."]}, "run_times": {"this_property": ["Drawing of randomly displaced supercells: 2 s on 4 vCPUs (Intel Xeon).", "r²SCAN single point, 146 runs: from 4 s (30 atoms, 6 k-points) to 51 s (50 atoms, 6 k-points) on 4 vCPUs, summing to 35 min.", "r²SCAN DFPT permittivity and Born charges with their ground state (10 atoms, 75 k-points, further k-points of its own for the field's response): 5 s on 16 vCPUs (AMD EPYC).", "phono3py and our own script, phonon Boltzmann transport with three-phonon scattering and randomly sampled four-phonon processes, after a fit of force constants to given forces (10 atoms, 882 three-phonon q-points): 12 min on 16 vCPUs (AMD EPYC).", "Together these used 5.5 vCPU-hours."]}}